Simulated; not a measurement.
{"material": "monolayer SnSe on Rh(111)", "family": "contacts to monolayer semiconductors", "design": {"channel": "SnSe", "contact": "Rh", "face": null}, "system": "monolayer SnSe on Rh(111)", "channel": "SnSe", "contact": "Rh", "contact_structure": "fcc", "contact_face": "(111)", "method": "One unstrained sheet on a slab of the contact, relaxed in r²SCAN+rVV10 by our DFT code, with 0.1 eV of Gaussian smearing, from a structure that the learned potential PET-MAD had chosen and relaxed. The free sheet's HSE06 band edges, with spin–orbit shifts from r²SCAN in VASP, are placed by the electrostatic potential at the sheet's innermost atoms. The values are the cells' weighted mean.", "check_against_measurements": {"summary": "Against published spectra of 18 monolayers on clean conductors (such as those of Bruix et al.), hole barriers were 0.20 eV off (root mean square, and 0.64 at worst), and the change from one channel to another 0.13 eV off, while three monolayer transistors' electron barriers (Xing et al. and Liu et al.) were 0.16 to 0.63 eV under the calculated ones. The change from one contact to another is much less sure: in those spectra it was 0.23 eV off, no better than predicting no change (0.20), and in devices, mostly of thicker flakes that were calculated as one sheet, it was 0.34 eV off against 0.42, a gain that rests on one laboratory's series, with only 5 of 14 large calculated changes measured at half their size or more. One more measured contact gave no result, as its relaxation didn't settle. A later comparison, with one spectrum each of MoSSe, WSSe, PtTe₂, phosphorene, arsenene and PbI₂ (such as that of Sakano et al.), was worse: their hole barriers were 0.38 eV off (0.73 for phosphorene), and a change of channel 0.41 eV, against 0.73 for predicting none. Beyond those, only the dichalcogenides of Mo and W, PtSe₂, InSe and GaSe were compared. The other properties, the metallic compounds and most of the other contacts weren't.", "properties": {"electron barrier": {"bar": "missed, with an error of 0.23 eV in a change of contact in spectra, against 0.20 for predicting no change, though it met the bar in devices and, over all the spectra, for a change of channel", "least_change_taken_as_resolved": "0.45 eV"}, "hole barrier": {"bar": "missed, with an error of 0.23 eV in a change of contact in spectra, against 0.20 for predicting no change, though it met the bar in devices and, over all the spectra, for a change of channel", "least_change_taken_as_resolved": "0.45 eV"}}, "failed": {"a barrier's change between two contacts, against spectra": "an error in a change of 0.23 eV, against a bar of 0.40 and 0.20 for predicting no change, though it beat that against devices"}}, "limits": "This is an ideal, clean and static contact to an undoped sheet, unlike a metal that is evaporated straight onto one. The free sheet's edges are moved rigidly, which leaves out the contact's screening of the gap and the mixing of their states. Barriers read from transistors can be far lower. Only pure Fe, Co and Ni have spin, and no charge density wave is looked for, though a contact's free top layer can relax into one. The sheet can shift one thin slab's work function by up to about 0.3 eV.", "caution": "Some of these results are doubtful; see the notes after them.", "definitions": "The electron barrier is the sheet's conduction edge less the Fermi level, and the hole barrier the Fermi level less its valence edge. The spacing is between the two facing planes of atoms. The work of separation parts the two without letting either relax.", "free_sheet": {"structure": "puckered", "lattice_A": [4.163, 4.5], "ionisation_energy_eV": 4.752, "electron_affinity_eV": 3.206}, "values": {"electron_barrier_eV": 0.574, "hole_barrier_eV": 0.971, "work_function_of_slab_underside_eV": 5.225, "vacuum_level_change_on_adding_sheet_eV": -1.221, "rigid_work_of_separation_J_per_m2": 1.83, "spacing_between_outer_planes_A": 2.317}, "cells": [{"contact_thickness": "4 planes", "contact_strains": [0.0363, -0.0298], "area_A2": 37.47, "weight": 0.5, "values": {"electron_barrier_eV": 0.572, "hole_barrier_eV": 0.973, "work_function_of_slab_underside_eV": 5.196, "vacuum_level_change_on_adding_sheet_eV": -1.189, "rigid_work_of_separation_J_per_m2": 1.824, "spacing_between_outer_planes_A": 2.313}, "largest_force_eV_per_A": 0.008, "structure_from_learned_potential": {"cell_A": [[0.0, 4.5, 0.0], [-8.326, 0.0, 0.0], [0.0, 0.0, 25.843]], "symbols": ["Sn", "Sn", "Se", "Se", "Sn", "Sn", "Se", "Se", "Rh", "Rh", "Rh", "Rh", "Rh", "Rh", "Rh", "Rh", "Rh", "Rh", "Rh", "Rh", "Rh", "Rh", "Rh", "Rh", "Rh", "Rh", "Rh", "Rh", "Rh", "Rh", "Rh", "Rh"], "positions_A": [[-4.169, 4.088, 15.696], [-2.088, 6.266, 18.842], [-4.167, 4.449, 18.436], [-2.015, 6.673, 16.089], [-0.004, 4.056, 15.954], [2.077, 6.267, 18.843], [-0.003, 4.436, 18.727], [2.006, 6.67, 16.091], [-1.409, 2.3, 13.564], [-0.001, 0.074, 13.438], [-4.165, 2.299, 13.467], [-2.753, 0.063, 13.458], [-6.921, 2.299, 13.567], [-5.577, 0.063, 13.458], [-8.326, 3.0, 11.306], [-6.939, 0.75, 11.306], [-2.775, 3.0, 11.306], [-1.388, 0.75, 11.306], [-5.551, 3.0, 11.306], [-4.163, 0.75, 11.306], [-6.939, 3.75, 9.149], [-5.551, 1.5, 9.149], [-1.388, 3.75, 9.149], [-8.326, 1.5, 9.149], [-4.163, 3.75, 9.149], [-2.775, 1.5, 9.149], [-5.551, 0.0, 7.0], [-4.163, 2.25, 7.0], [-8.326, 0.0, 7.0], [-6.939, 2.25, 7.0], [-2.775, 0.0, 7.0], [-1.388, 2.25, 7.0]]}, "structure_after_dft": {"cell_A": [[0.0, 4.5, 0.0], [-8.326, 0.0, 0.0], [0.0, 0.0, 25.843]], "symbols": ["Sn", "Sn", "Se", "Se", "Sn", "Sn", "Se", "Se", "Rh", "Rh", "Rh", "Rh", "Rh", "Rh", "Rh", "Rh", "Rh", "Rh", "Rh", "Rh", "Rh", "Rh", "Rh", "Rh", "Rh", "Rh", "Rh", "Rh", "Rh", "Rh", "Rh", "Rh"], "positions_A": [[-4.164, 3.982, 15.619], [-2.09, 6.252, 18.836], [-4.164, 4.463, 18.336], [-1.97, 6.691, 16.101], [-0.001, 4.083, 15.98], [2.087, 6.252, 18.836], [-0.001, 4.434, 18.75], [1.969, 6.692, 16.101], [-1.425, 2.279, 13.544], [-0.0, 0.05, 13.46], [-4.163, 2.285, 13.456], [-2.737, 0.052, 13.459], [-6.901, 2.279, 13.544], [-5.589, 0.052, 13.459], [-8.326, 3.0, 11.303], [-6.939, 0.75, 11.303], [-2.775, 3.0, 11.303], [-1.388, 0.75, 11.303], [-5.551, 3.0, 11.303], [-4.163, 0.75, 11.303], [-6.939, 3.75, 9.155], [-5.551, 1.5, 9.155], [-1.388, 3.75, 9.155], [-8.326, 1.5, 9.155], [-4.163, 3.75, 9.155], [-2.775, 1.5, 9.155], [-5.551, 0.0, 7.008], [-4.163, 2.25, 7.008], [-8.326, 0.0, 7.008], [-6.939, 2.25, 7.008], [-2.775, 0.0, 7.008], [-1.388, 2.25, 7.008]]}}, {"contact_thickness": "5 planes", "contact_strains": [0.0363, -0.0298], "area_A2": 37.47, "weight": 0.5, "values": {"electron_barrier_eV": 0.576, "hole_barrier_eV": 0.969, "work_function_of_slab_underside_eV": 5.253, "vacuum_level_change_on_adding_sheet_eV": -1.253, "rigid_work_of_separation_J_per_m2": 1.835, "spacing_between_outer_planes_A": 2.322}, "largest_force_eV_per_A": 0.009, "structure_from_learned_potential": {"cell_A": [[0.0, 4.5, 0.0], [-8.326, 0.0, 0.0], [0.0, 0.0, 28.038]], "symbols": ["Sn", "Sn", "Se", "Se", "Sn", "Sn", "Se", "Se", "Rh", "Rh", "Rh", "Rh", "Rh", "Rh", "Rh", "Rh", "Rh", "Rh", "Rh", "Rh", "Rh", "Rh", "Rh", "Rh", "Rh", "Rh", "Rh", "Rh", "Rh", "Rh", "Rh", "Rh", "Rh", "Rh", "Rh", "Rh", "Rh", "Rh"], "positions_A": [[-5.552, 4.055, 18.147], [-3.474, 6.264, 21.038], [-5.55, 4.432, 20.923], [-3.544, 6.669, 18.285], [-1.39, 4.079, 17.894], [0.695, 6.263, 21.038], [-1.388, 4.451, 20.631], [0.767, 6.671, 18.285], [-1.389, 2.295, 15.662], [0.022, 0.059, 15.653], [-4.144, 2.295, 15.765], [-2.799, 0.059, 15.654], [-6.959, 2.295, 15.762], [-5.551, 0.07, 15.632], [-8.326, 3.0, 13.512], [-6.939, 0.75, 13.512], [-2.775, 3.0, 13.512], [-1.388, 0.75, 13.512], [-5.551, 3.0, 13.512], [-4.163, 0.75, 13.512], [-6.939, 3.75, 11.324], [-5.551, 1.5, 11.324], [-1.388, 3.75, 11.324], [-8.326, 1.5, 11.324], [-4.163, 3.75, 11.324], [-2.775, 1.5, 11.324], [-5.551, 0.0, 9.145], [-4.163, 2.25, 9.145], [-8.326, 0.0, 9.145], [-6.939, 2.25, 9.145], [-2.775, 0.0, 9.145], [-1.388, 2.25, 9.145], [-4.163, 0.75, 7.0], [-2.775, 3.0, 7.0], [-6.939, 0.75, 7.0], [-5.551, 3.0, 7.0], [-1.388, 0.75, 7.0], [0.0, 3.0, 7.0]]}, "structure_after_dft": {"cell_A": [[0.0, 4.5, 0.0], [-8.326, 0.0, 0.0], [0.0, 0.0, 28.038]], "symbols": ["Sn", "Sn", "Se", "Se", "Sn", "Sn", "Se", "Se", "Rh", "Rh", "Rh", "Rh", "Rh", "Rh", "Rh", "Rh", "Rh", "Rh", "Rh", "Rh", "Rh", "Rh", "Rh", "Rh", "Rh", "Rh", "Rh", "Rh", "Rh", "Rh", "Rh", "Rh", "Rh", "Rh", "Rh", "Rh", "Rh", "Rh"], "positions_A": [[-5.552, 4.089, 18.183], [-3.46, 6.251, 21.04], [-5.552, 4.433, 20.947], [-3.589, 6.689, 18.306], [-1.388, 3.971, 17.82], [0.682, 6.252, 21.04], [-1.389, 4.462, 20.546], [0.813, 6.689, 18.306], [-1.388, 2.281, 15.641], [0.034, 0.046, 15.65], [-4.132, 2.273, 15.74], [-2.809, 0.046, 15.65], [-6.97, 2.273, 15.74], [-5.551, 0.047, 15.658], [-8.326, 3.0, 13.505], [-6.939, 0.75, 13.505], [-2.775, 3.0, 13.505], [-1.388, 0.75, 13.505], [-5.551, 3.0, 13.505], [-4.163, 0.75, 13.505], [-6.939, 3.75, 11.325], [-5.551, 1.5, 11.325], [-1.388, 3.75, 11.325], [-8.326, 1.5, 11.325], [-4.163, 3.75, 11.325], [-2.775, 1.5, 11.325], [-5.551, 0.0, 9.154], [-4.163, 2.25, 9.154], [-8.326, 0.0, 9.154], [-6.939, 2.25, 9.154], [-2.775, 0.0, 9.154], [-1.388, 2.25, 9.154], [-4.163, 0.75, 7.008], [-2.775, 3.0, 7.008], [-6.939, 0.75, 7.008], [-5.551, 3.0, 7.008], [-1.388, 0.75, 7.008], [0.0, 3.0, 7.008]]}}], "notes_on_the_results": {"notes": ["the sheet is chemically bound, by over 1 J/m², so mixed states may lie in its gap, and the barriers only say where the free sheet's edges would lie"]}, "run_times": ["starting structure from the learned potential PET-MAD, 2 runs (32 to 38 atoms): 32 to 35 s each on 16 vCPUs (AMD EPYC).", "r²SCAN+rVV10 relaxation in our DFT code, 2 runs (32 to 38 atoms): 151 to 231 s each on 16 vCPUs (AMD EPYC, Intel Xeon).", "r²SCAN+rVV10 single point in our DFT code, 2 runs (32 to 38 atoms): 154 to 319 s each on 16 vCPUs (Intel Xeon).", "r²SCAN+rVV10 single points on the whole and its two parts in our DFT code, 2 runs (32 to 38 atoms): 79 to 106 s each on 16 vCPUs (Intel Xeon)."]}